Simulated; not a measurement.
{"formula": "Y4ZrZn5", "space_group": "P4/mmm", "property": "plasma frequency and Fermi velocity", "method": {"name": "r²SCAN", "program": "The DFT code and BoltzTraP2 26.3.1", "known_error": "In our tests on 28 metals, its plasma frequencies missed the measured ones by 13% in the median and were mostly too high, most of all in the magnets Fe and FeSn, at 1.7 and 2.6 times the measured."}, "notes": ["BoltzTraP2 interpolated the bands from 5832 irreducible k-points. The sums over the Fermi surface are at 300 K, without spin–orbit coupling. The plasma frequency is Drude's, unscreened. All electrons are taken to have one mean free path λ, which isn't calculated. Correlations that make electrons heavier are left out.", "These are the figures of the magnetic order that is given, and can change much with that order."], "caution": "The crystal's structure or ground state is in some doubt; see the notes after the results.", "structure": {"cell": {"a": 3.524, "c": 17.492}, "sites": [["Y", "2g", 0, 0, 0.1904], ["Y", "2g", 0, 0, 0.3966], ["Zr", "1a", 0, 0, 0], ["Zn", "1d", 0.5, 0.5, 0.5], ["Zn", "2h", 0.5, 0.5, 0.0854], ["Zn", "2h", 0.5, 0.5, 0.2935]], "relaxed_in": "r²SCAN", "starting_structure": "a calculated one from the Alexandria database"}, "values": {"plasma_frequency_eV": 3.23, "rms_fermi_velocity_1e5_m_per_s": 3.4, "resistivity_times_mean_free_path_1e-16_ohm_m2": 17.1, "lowest_plasma_frequency_eV": 2.84, "highest_plasma_frequency_eV": 3.41, "resistivity_times_mean_free_path_along_best_axis_1e-16_ohm_m2": 16.1, "resistivity_times_mean_free_path_along_worst_axis_1e-16_ohm_m2": 19.5}, "ground_state": {"method": "r²SCAN", "program": "dft", "energy_above_hull_meV_per_atom": 17, "magnetic_order": "antiferromagnetic"}, "notes_on_the_results": {"notes": ["The plasma frequency is 3.41 eV in the ab plane and 2.84 along c, with a root mean square of 3.23. On their own k-mesh, these sums have 0.75 states per eV and atom at the Fermi level.", "The resistivity times λ is 16.1 × 10⁻¹⁶ Ω m² in the ab plane and 19.5 along c, with a harmonic mean of 17.1.", "The remaining notes are on the crystal's structure and ground state.", "DFT often gives a metal weak moments that the real one lacks, so this one's may not be real."]}, "run_times": {"this_property": ["r²SCAN single point with band energies, 25 runs (20 atoms, 196 k-points, spin-polarised): from 26 s (bands at 30 k-points) to 2.8 min (bands at 552 k-points) on 16 vCPUs (AMD EPYC), summing to 42 min.", "BoltzTraP2, band interpolation and Boltzmann transport, 6 runs (20 atoms): from 3 s (26 bands, 30 irreducible k-points) to 71 s (28 bands, 2,210 irreducible k-points) on 4 vCPUs (AMD EPYC), summing to 1.7 min.", "BoltzTraP2, band interpolation and Boltzmann transport (20 atoms, 28 bands, 5,832 irreducible k-points): 3.1 min on 32 vCPUs (AMD EPYC).", "Together these used 13 vCPU-hours."]}}